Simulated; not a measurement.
{"film": "amorphous In–Zn oxide (In:Zn = 2:1)", "defect": "an oxygen vacancy", "method": "Plane-wave PAW DFT in VASP 6.6.1, with the potentials In_d, Ga_d_GW, Zn, O and H, at 450 eV, in a periodic amorphous cell of about 72 metal atoms, made self-consistent at the one k-point (¼, ¼, ¼). Each run begins with a rough one in PBEsol, which in a charged cell gives a BRMIX warning, as it starts from neutral atoms. Every run is a single point at a structure that r²SCAN relaxed in our DFT code, in a cell that a learned potential had quenched. A defect's structure is a minimum from a search about one site. It needn't be the lowest there, nor its charge the stable one. The cell has one defect for about 100 O, and a uniform background cancels any charge. Its O are matched to the perfect film's by the least movement, which also names any vacant site, and a distance from the defect is from the nearest of that site and its H. r²SCAN and LAK are meta-GGAs, and HSE06 is a screened hybrid. A shift is a core electron's binding energy, as XPS sees it, less its element's mean in the perfect cell. An initial-state shift has no hole, and is that of the depth of r²SCAN's 1s level, for the metals too. A shift with the hole comes from the cost in total energy of taking an electron from one atom's O 1s, In 3d, Ga 2p or Zn 2p shell and out of the cell, while the valence electrons relax, without spin, and the atoms and the other core electrons are held. That cost less the 1s level's depth is set against its mean over eight O, or two atoms of that metal, drawn at random from the perfect cell, and the difference is added to the initial-state shift. A defect's cell is aligned with the perfect one on the levels of the half of the atoms that lie furthest from the defect. The atoms described are any hydroxyl's O, the nearest metal to any H on metal and, where electrons are trapped, the nearby metal or pair of metals whose spheres gain most s electrons in r²SCAN. Beside an H, those must also match the metals that hold the electrons in our DFT code. If that leaves no O or no metal, the most changed one is added, which is that within 4 Å whose 1s level the defect moves most, up or down. In, Ga and Zn count as bonded to O within 2.65, 2.35 and 2.5 Å, and to H within 2.45, 2.2 and 2.25, and H to O within 1.3.", "film's_making": "The film is modelled by 8 cubic, periodic and stoichiometric cells of 168 atoms, with no surface and no hydrogen of their own. A learned potential cooled each from a melt, at 30 K/ps from 1,900 to 700 K, at no pressure. Most compositions were cooled more slowly, but those like this one then tend to crystallise. r²SCAN relaxed the cells to zero pressure, though a cube keeps a shear stress of about 1 GPa, and aged them: it put a vacancy (neutral, and +2) or a proton at each O, or a hydride beside each metal atom, relaxed, undid that and relaxed again, and kept any form that was over 0.04 eV lower with no O–O or metal–metal bond. A wider search can still find lower ones. A sputtered or ALD film isn't made so, and its structure may differ.", "known_errors": "An initial-state shift can have the wrong sign beside a defect: in our first 450 or so defects, r²SCAN's hole added 0.4 to 1.0 eV at a hydroxyl, and took 0.3 to 1.0 eV from a metal with trapped electrons, 0.2 ± 0.1 from a hydride's metal and 0.1 ± 0.2 from an O beside a vacancy. Beside a charged defect that was alone, with no free carriers, the shifts would be roughly 0.2 eV higher for each positive charge and lower for each negative one, which can be 100% of them, and that isn't added. The few drawn atoms leave the zero of the shifts with a hole unsure by about 0.04 eV, or 8% of a shift of 0.5 eV. In five defects' cells, a cutoff of 600 eV or four k-points moved r²SCAN's shifts by at most 0.01 eV, or 2% of their mean size. Between gases, such shifts were within about 5% of those of PySCF with all electrons, though each metal had only two or three gases. No larger cell was tried, and no second code has repeated a film.", "lab_check": "Against hydroxyls' measured O 1s shifts in eight crystalline hydroxides and oxyhydroxides, r²SCAN's were 14% (0.16 eV) off on average, mostly too small, which passes our bar of 25%. LAK's and HSE06's were 12% off. In amorphous InGaZnO₄, ZnGa₂O₄ and ZnAl₂O₄, seven separations of O 1s from a metal's line, less the same in that metal's own oxide, were 92% (0.23 eV) off in r²SCAN, which misses that bar, though the sources themselves scatter by 0.1 to 0.3 eV. The shifts of metal–metal bonds in GaSe and InSe had the right sign and were 33% too small, but are too few for a test. No shift at a vacancy or a hydride was checked.", "series": "XPS shifts: oxygen vacancies in amorphous In–Zn oxide (In:Zn = 2:1)", "cell": {"name": "cell 7, site 115", "atoms_with_no_defect": "In48 Zn24 O96", "side_Å": 13.01, "film's_density_g/cm³": 6.48}, "charge": "+2", "metals_about_the_vacant_site_in_the_perfect_film": "In2Zn", "atoms_within_4_Å_of_the_defect_or_described_below,_by_their_numbers_in_this_cell,_xyz_in_Å": "the vacant site: 0.00 0.00 0.00; O 73: -1.59 -0.29 0.98; In 30: -0.51 1.35 1.91; Zn 58: 2.10 -1.48 0.22; O 124: -0.15 -1.09 -2.54; In 36: -2.62 -0.67 -0.80; In 45: -0.84 -1.83 2.20; O 80: 1.18 -2.30 1.75; In 46: -0.31 0.90 -2.99; O 93: -1.32 2.84 0.73; O 137: 0.18 -0.15 3.22; O 112: 3.00 -0.12 1.38; O 111: -2.44 0.98 -2.03; O 87: -0.46 2.71 -1.91; Zn 51: -2.19 2.57 -0.90; O 105: 3.02 -1.00 -1.45; O 102: 1.39 2.38 2.21; O 157: 1.73 1.35 -2.80; In 15: 1.37 3.17 -1.15; O 89: 1.84 -3.21 -0.79; In 21: 1.76 -2.12 -2.69; Zn 59: 3.17 1.83 1.32; O 72: 3.16 2.21 -0.59; O 100: -2.62 -2.52 -1.61", "about_this_form": ["The perfect film here is a lower form of the cell, to which the search for this defect led, though the drawn atoms are the first form's."], "atoms": [{"line": "O 1s of atom 73", "is": "the most changed O within 4 Å", "neighbours_(and_how_many_O_each_metal_has)": "In at 2.10 Å (4 O), In at 2.11 Å (5 O), In at 2.17 Å (5 O)", "from_the_defect_Å": 1.89, "in_the_perfect_film": "In at 2.13 Å (5 O), In at 2.14 Å (5 O), In at 2.14 Å (5 O), In at 2.38 Å (6 O)", "moved_from_there_Å": 0.86, "initial-state_shift_in_r²SCAN_eV": 0.48, "of_which_the_change_from_the_perfect_film_eV": 0.42, "shift_with_the_hole_eV": {"r²SCAN": 0.43, "LAK": 0.48, "HSE06": 0.46}}, {"line": "In 3d of atom 30", "is": "the most changed metal within 4 Å", "neighbours": "O at 2.06, 2.10, 2.11, 2.17 and 2.19 Å; nearest metal Zn at 3.17 Å", "from_the_defect_Å": 2.39, "in_the_perfect_film": "O at 2.09, 2.14, 2.18, 2.20, 2.24 and 2.38 Å; nearest metal Zn at 3.15 Å", "moved_from_there_Å": 0.23, "initial-state_shift_in_r²SCAN_eV": 0.13, "of_which_the_change_from_the_perfect_film_eV": 0.29, "shift_with_the_hole_eV": {"r²SCAN": 0.13, "LAK": 0.13, "HSE06": 0.18}}], "other_atoms_within_4_Å": {"columns": "the atom (and its neighbours), its distance from the defect in Å, its initial-state shift in r²SCAN, and the change in that from the perfect film, in eV", "rows": ["Zn 58 (4 O) 2.58 0.39 0.28", "O 124 (In3) 2.77 0.09 0.41", "In 36 (4 O, was 5 O) 2.83 0.25 0.24", "In 45 (5 O) 2.98 -0.42 -0.06", "O 80 (In2Zn2, was In3) 3.12 -0.22 0.11", "In 46 (5 O) 3.14 0.13 0.12", "O 93 (In2Zn) 3.21 0.08 0.16", "O 137 (In3Zn) 3.23 0.09 0.12", "O 112 (In2Zn2) 3.31 0.14 -0.18", "O 111 (In3Zn) 3.32 0.44 0.19", "O 87 (In3Zn) 3.35 0.21 0.02", "Zn 51 (4 O) 3.49 0.03 0.05", "O 105 (In2Zn2) 3.50 -0.15 0.21", "O 102 (InZn3) 3.53 0.56 0.06", "O 157 (In3Zn) 3.55 -0.31 -0.11", "In 15 (5 O) 3.64 0.17 0.03", "O 89 (In2Zn2) 3.78 -0.15 -0.22", "In 21 (5 O, was 6 O) 3.85 0.01 0.20", "Zn 59 (4 O) 3.90 -0.29 -0.21", "O 72 (InZn3) 3.90 0.11 -0.09", "O 100 (In3) 3.97 0.02 0.22"]}, "initial-state_shifts_in_r²SCAN_of_the_cell's_95_O": {"mean_change_from_the_perfect_film_of_the_14_within_4_Å_eV": 0.09, "greatest_eV": {"here": 1.06, "at_the_same_sites_in_the_perfect_film": 1.02}, "number_over_+0.8_eV": {"here": 1, "at_the_same_sites_in_the_perfect_film": 1}}, "rough_addition_to_the_shifts_beside_the_defect_if_it_were_alone,_with_no_background_or_free_carriers,_as_a_point_charge_in_the_film's_calculated_static_permittivity_eV": 0.36, "mean_seconds_for_one_hole_on_16_vCPUs,_with_the_last_two_starting_from_r²SCAN's_orbitals": {"the start in PBEsol": 202, "r²SCAN": 402, "LAK": 372, "HSE06": 1891}, "run_times": ["r²SCAN ground state, with core levels and field gradients, in VASP, 2 runs (167 to 168 atoms): 723 to 1,074 s each on 16 vCPUs (AMD EPYC, Intel Xeon).", "single points with a core hole in r²SCAN, then LAK, then HSE06, in VASP, 2 runs (167 atoms): 2,760 to 2,978 s each on 16 vCPUs (Intel Xeon).", "LAK ground state, with core levels and field gradients, in VASP (167 atoms): 627 s on 16 vCPUs (AMD EPYC).", "HSE06 ground state, with core levels and field gradients, in VASP (167 atoms): 1,824 s on 16 vCPUs (Intel Xeon)."]}